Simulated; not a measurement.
{"formula": "C8H14Cl2N10", "space_group": "P-1", "property": "refractive index and optical absorption", "method": {"name": "r²SCAN+rVV10 by independent particles, moved to HSE06's gap, without excitons, local fields, phonons or spin–orbit coupling", "program": "dft", "known_error": "In our tests on three crystals of molecules or rare-gas atoms the refractive index was 6 to 9% too high, partly because their relaxed cells are denser than the measured ones."}, "notes": ["Local fields, which are strong in a molecule or a molecular ion, would lower the index most along its bonds, and can halve the birefringence.", "The onsets rest on HSE06's gap, which is too narrow in such crystals, and leave out excitons, which lower a real edge and so take back much of that error, or reverse it. In our two tests, that gap lay 0.3 and 0.4 eV above the measured edge of absorption.", "Coordinates of k are in the reciprocal axes of the conventional cell.", "The remaining notes are on the crystal's structure and ground state.", "In a crystal of molecules, the gap in r²SCAN+rVV10 was typically 35 to 45% narrower than by G₀W₀ in our tests."], "values": {"refractive_index_at_long_wavelengths": 1.93, "electronic_permittivity": 3.86, "refractive_index_at_589_nm": 2.1, "refractive_index_at_589_nm_by_polarisation": {"at 25° from b": 1.59, "at 4° from a": 1.86, "nearly perpendicular to the ab plane": 2.83}, "birefringence_at_long_wavelengths": 0.822, "birefringence_at_589_nm": 1.239, "abbe_number": 5.1, "onset_of_direct_absorption_at_1_per_μm_eV": 3.05, "onset_above_band_gap_eV": 0.16, "onset_of_direct_absorption_at_10_per_μm_eV": 3.05, "direct_absorption_at_589_nm_per_μm": 0, "efficiency_of_an_ideal_solar_cell_0.5_μm_thick_by_direct_absorption_percent": 3.4}, "structure": {"cell": {"a": 6.448, "b": 7.008, "c": 8.452, "alpha": 99.04, "beta": 105.66, "gamma": 116.19}, "sites": [["C", "2i", 0.0137, 0.2934, 0.0966], ["C", "2i", 0.0226, 0.9687, 0.4246], ["C", "2i", 0.1469, 0.2055, 0.896], ["C", "2i", 0.1643, 0.1364, 0.7343], ["H", "2i", 0.0702, 0.6164, 0.6984], ["H", "2i", 0.2132, 0.013, 0.4438], ["H", "2i", 0.2597, 0.7602, 0.2843], ["H", "2i", 0.3045, 0.7149, 0.9041], ["H", "2i", 0.3511, 0.1716, 0.7485], ["H", "2i", 0.3568, 0.3853, 0.2981], ["H", "2i", 0.3924, 1.0084, 0.2556], ["N", "2i", 0.0531, 0.7872, 0.077], ["N", "2i", 0.1286, 0.6735, 0.8298], ["N", "2i", 0.2447, 0.3286, 0.1689], ["N", "2i", 0.2839, 0.8385, 0.1922], ["N", "2i", 0.3296, 0.2757, 0.0464], ["Cl", "2i", 0.3384, 0.6569, 0.5268]], "relaxed_in": "r²SCAN+rVV10", "starting_structure": "a measured one from the Crystallography Open Database"}, "ground_state": {"method": "r²SCAN+rVV10", "program": "dft", "energy_above_hull_meV_per_atom": 231, "magnetic_order": "none"}, "notes_on_the_results": {"notes": ["Every transition is moved up by 0.70 eV, which makes the least direct gap 3.05 eV, as in HSE06. The band gap in HSE06 is 2.88 eV, and without phonons nothing is absorbed between the two.", "The transition across r²SCAN+rVV10's least direct gap, at the zone-boundary point k = (−0.5, 0.5, 0.5), is allowed: its Kane energy 2|p|²/m is 2.50 eV, as a mean over polarisations.", "Some polarisation reaches 1 per μm at 3.05 eV, and each has done so by 3.68 eV. But they don't all reach it at once until 4.15 eV.", "Up to 10 eV, the mean ε₂, smoothed by 0.1 eV, has peaks of 15 at 3.2 eV, 1.3 at 5.9 eV and 1.8 at 6.7 eV.", "The mean indices, the absorption, its onsets and the efficiency are from n and k averaged over the three principal polarisations, whose permittivities are the eigenvalues of the complex tensor. The electronic permittivity is the mean of those eigenvalues in the static limit, and so needn't be the mean index squared.", "Sunlight (AM1.5G) offers 2.5 mA/cm² above the band gap of 2.88 eV, of which a film 500 nm thick on a mirror, with no reflection at its front, absorbs 1.5 by direct transitions. With only the radiative loss of a perfect absorber with that gap, a film's efficiency would be 3.4%.", "At photon energies where a polarisation has a negative ε₁ and an ε₂ under 0.05, it reflects light and hardly absorbs it, so its k counts as zero in the absorption, the onsets and the efficiency. That holds for a uniform film, and for these smeared lines, which have no far tails. Lines with tails could absorb much of that light, and so could a film of very fine grains, unless all three ε₁ are negative. Counting that k would raise the efficiency from 3.4 to 3.8%. Part of the solar current comes from photon energies at which a polarisation has a negative ε₁, and a flat face would reflect over 90% of its light. Leaving those k out would lower the efficiency from 3.4 to 2.9%."]}, "run_times": {"this_property": ["HSE06 single point with band energies (34 atoms, 32 k-points, bands at 2 k-points): 42 s on 16 vCPUs (Intel Xeon).", "r²SCAN+rVV10 single point with independent-particle optics (34 atoms, 60 k-points, 134 bands, k·p interpolation between the k-points): 16 s on 16 vCPUs (AMD EPYC).", "r²SCAN+rVV10 single point with independent-particle optics (34 atoms, 60 k-points, 1 k-point for the optics, 44 empty bands): 21 s on 16 vCPUs (Intel Xeon).", "Together these used 21 vCPU-minutes."]}}